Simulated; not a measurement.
{"series": "Splitting the dimer of In(SH)Z2, in the gas", "what_changes": "the ligand Z", "about": "These values are gathered from the members' own records, and the series may have further members that aren't given here. A pair of members is compared in the methods that have both. The methods disagree on it if two put it in opposite orders, each by more than any stated margin, and it's otherwise too close to tell if one is within that margin. Signs are counted likewise. A percentage is null where the mean size is within the margin. Agreement between methods doesn't show that they're right.", "quantities": [{"quantity": "the reaction's enthalpy at 298 K, in kJ/mol", "methods_and_checks": ["Single points, in Gaussian bases, on PBE0-D3(BJ) structures, with shared vibrational and spin–orbit terms. CCSD(T) is in a triple-zeta basis, with MP2's correction to quadruple zeta. A member may never have been made. The check that follows covers only the members that are marked as within it. On 20 measured enthalpies of splitting dimers (halides of Li, Na, K, Al, Ga, In, Sn and Fe, and Al2Me6), ωB97M-V is off by a mean of 5 kJ/mol (3.1%), and passes the marks that were set beforehand."], "members": [{"member": "InH2(SH) (Z = H)", "note": "The dimer is bridged by 2 SH.", "ωB97M-V": 137.5, "PBE0-D3(BJ)": 140.9, "r²SCAN-D4": 142.0, "ωB97M(2)": 141.0, "CCSD(T)": 138.1}, {"member": "InMe2(SH) (Z = Me)", "note": "The dimer is bridged by 2 SH.", "ωB97M-V": 138.7, "PBE0-D3(BJ)": 141.2, "r²SCAN-D4": 141.5, "ωB97M(2)": 141.6, "CCSD(T)": 140.3}, {"member": "InCl2(SH) (Z = Cl)", "note": "The dimer is bridged by 2 SH.", "ωB97M-V": 140.0, "PBE0-D3(BJ)": 144.1, "r²SCAN-D4": 142.8, "ωB97M(2)": 143.9, "CCSD(T)": 139.9}], "agreement": {"margin": 4.0, "all methods": {"on_each_member's_sign": {"agree": 3, "disagree": 0}, "on_each_pair's_order": {"agree": 0, "disagree": 0, "too_close_to_tell": 3}}, "PBE0-D3(BJ) against ωB97M-V": {"on_each_member's_sign": {"agree": 3, "disagree": 0}, "on_each_pair's_order": {"agree": 0, "disagree": 0, "too_close_to_tell": 3}, "mean_difference": 3.33, "mean_absolute_difference_as_percent_of_the_mean_size": 2.4, "mean_absolute_difference_in_changes_between_members_as_percent_of_their_mean_size": null}, "r²SCAN-D4 against ωB97M-V": {"on_each_member's_sign": {"agree": 3, "disagree": 0}, "on_each_pair's_order": {"agree": 0, "disagree": 0, "too_close_to_tell": 3}, "mean_difference": 3.37, "mean_absolute_difference_as_percent_of_the_mean_size": 2.4, "mean_absolute_difference_in_changes_between_members_as_percent_of_their_mean_size": null}, "ωB97M(2) against ωB97M-V": {"on_each_member's_sign": {"agree": 3, "disagree": 0}, "on_each_pair's_order": {"agree": 0, "disagree": 0, "too_close_to_tell": 3}, "mean_difference": 3.43, "mean_absolute_difference_as_percent_of_the_mean_size": 2.5, "mean_absolute_difference_in_changes_between_members_as_percent_of_their_mean_size": null}, "CCSD(T) against ωB97M-V": {"on_each_member's_sign": {"agree": 3, "disagree": 0}, "on_each_pair's_order": {"agree": 0, "disagree": 0, "too_close_to_tell": 3}, "mean_difference": 0.7, "mean_absolute_difference_as_percent_of_the_mean_size": 0.6, "mean_absolute_difference_in_changes_between_members_as_percent_of_their_mean_size": null}}}]}